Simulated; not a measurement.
{"formula": "Zr4C3Sb", "space_group": "P6_3/mmc", "property": "relaxed structure and formation energy", "method": {"name": "r²SCAN", "program": "dft", "known_error": "On alloys and other crystals with few anions or none in our tests, it missed measured formation enthalpies by 0.05 eV per atom and volumes by 1.5% on average. Its competing phases and elements may have used any of our builds. Put on one zero, their energies agreed within 0.13 meV per atom in nine of ten, but about one magnetic run in fifty ended in another state."}, "notes": ["A learned potential took the relaxation's first steps, and DFT finished it. No distortion of lower symmetry was looked for, except any that an order of spins or orbitals brings, so the crystal may be unstable against one.", "The values with spin–orbit coupling rest on a further run, with no atom moved. All the others leave it out.", "The hull is built from a list of measured and predicted phases of these elements, in the same method. Most of those were relaxed by a learned potential and then loosely by DFT, which in a few left the potential's cell as it was.", "In our tests the cohesive energies of 22 transition metals missed by 0.4 eV per atom on average, and a compound carries its elements' errors in proportion.", "The states at the Fermi level are averaged over about 0.1 eV.", "A label such as Zr1 counts that element's sites, in the structure's order.", "The formation energy is relative to ω-Zr (lower in r²SCAN than its usual form), graphite and rhombohedral Sb.", "Our list of phases has no other structure of this formula, so none was compared."], "values": {"formation_energy_eV_per_atom": -0.964, "energy_above_hull_meV_per_atom": 1, "cohesive_energy_eV_per_atom": 6.98, "band_gap_eV": 0.0, "states_at_fermi_level_per_eV_per_atom": 0.24, "unenhanced_sommerfeld_coefficient_mJ_per_K2_per_mol_of_atoms": 0.56, "density_g_per_cm3": 7.01, "volume_Å3_per_atom": 15.48, "magnetic_order": "none", "formation_energy_with_spin_orbit_eV_per_atom": -0.964, "band_gap_with_spin_orbit_eV": 0.0, "states_at_fermi_level_with_spin_orbit_per_eV_per_atom": 0.24, "dimensions_of_bonding": 3, "is_polar": false, "nearest_neighbours_Å": {"Zr–C": 2.27, "Zr–Sb": 3.03}, "neighbours": {"Zr1": "3 C at 2.27 Å, 3 Sb at 3.03 Å and 9 Zr (3 at 3.26 and 6 at 3.39 Å)", "Zr2": "6 C (3 at 2.35 and 3 at 2.43 Å) and 12 Zr (6 at 3.26 and 6 at 3.39 Å) [ZrC₆ octahedron]", "C1": "6 Zr at 2.35 Å", "C2": "6 Zr (3 at 2.27 and 3 at 2.43 Å)", "Sb": "6 Zr at 3.03 Å and 6 Sb at 3.39 Å [anticuboctahedron]"}, "lowest_mixture_of_other_formulas": [{"formula": "Zr3C2Sb", "space_group": "P6_3/mmc", "share_of_atoms": 0.75, "formation_energy_eV_per_atom": -0.952, "structure_is_from": "OQMD"}, {"formula": "ZrC", "space_group": "Fm-3m", "share_of_atoms": 0.25, "formation_energy_eV_per_atom": -1.003, "structure_is_from": "the Materials Project"}], "energy_above_that_mixture_meV_per_atom": 1}, "structure": {"cell": {"a": 3.388, "c": 24.919}, "sites": [["Zr", "4e", 0, 0, 0.157], ["Zr", "4f", "1/3", "2/3", 0.0524], ["C", "2a", 0, 0, 0], ["C", "4f", "1/3", "2/3", 0.6105], ["Sb", "2c", "1/3", "2/3", 0.25]], "relaxed_in": "r²SCAN", "before_relaxation": {"source": "a guess, made by putting other elements into a known structure and scaling its cell", "space_group": "P6_3/mmc", "cell": {"a": 3.4, "c": 25.072}, "sites": [["Zr", "4e", 0, 0, 0.1563], ["Zr", "4f", "1/3", "2/3", 0.0522], ["C", "2a", 0, 0, 0], ["C", "4f", "1/3", "2/3", 0.6097], ["Sb", "2c", "1/3", "2/3", 0.25]]}}, "notes_on_the_results": {"notes": ["Through its 3 C, Zr1 shares edges with 3 Zr, and corners with 9 Zr (Zr–C–Zr 96 to 174°). Through its 6 C, Zr2 shares edges with 12 Zr, and corners with 6 Zr (Zr–C–Zr 174 to 180°). That count leaves out Sb.", "No lower state came from starting with parallel spins.", "Its electrons could fill whole bands, but these overlap the next by at least 1.28 eV."]}, "run_times": {"relaxation_and_ground_state": ["The learned potential PET-MAD, first guess at the structure, which DFT may not use (16 atoms): 12 s on 4 vCPUs (AMD EPYC).", "r²SCAN single point, 5 runs (16 atoms): from 6 s (242 k-points, light settings) to 12 s (450 k-points) on 4 vCPUs (AMD EPYC), summing to 53 s.", "r²SCAN relaxation (16 atoms, 242 k-points, 5 steps): 13 s on 16 vCPUs (AMD EPYC).", "r²SCAN single point with band energies (16 atoms, 288 k-points, bands at 104 k-points): 15 s on 16 vCPUs (AMD EPYC).", "r²SCAN single point with density of states (16 atoms, 162 k-points, 1,296-point k-mesh for the density of states): 13 s on 16 vCPUs (AMD EPYC).", "r²SCAN+SOC single point with density of states (16 atoms, 162 k-points, 1,296-point k-mesh for the density of states): 35 s on 16 vCPUs (AMD EPYC).", "Together these used 25 vCPU-minutes."]}}